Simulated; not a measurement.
{"formula": "ScIrZn4", "space_group": "F-43m", "property": "orbital make-up of the electronic states", "method": {"name": "r²SCAN, with Löwdin's projections of the states", "program": "our DFT code", "known_error": "In our tests on 61 crystals, our DFT code and VASP agreed within 0.05 eV on a centre and 1 point on a share nine times in ten, but another choice of orbitals often changes a share by 10 to 60% of itself, and typically moves a centre by 0.1 eV, or by 0.3 for an early metal's d and 0.7 for a metal's p."}, "notes": ["Our DFT code projects the states on free atoms' orbitals, made orthogonal by Löwdin's method, and our own script averages over energy, so counts and shares are approximate.", "A shell's centre is the mean energy of the middle 80% of its filled states, over all its element's atoms, and its marks are the means around their 10% and 90% points. Its count includes its share of the bonds, so a formally empty shell has one too.", "In our tests against measurement (in arXiv:1505.05245 and arXiv:2007.11150), r²SCAN put the d states of Zn and Cd 1.6 to 3.2 eV too high.", "Energies are from the valence-band top, and states are counted down to −12 eV, or −17 for Sc 3d and Zn 3d. A shell may have gaps between its marks, so its centre is a mean and needn't be a level. Weight in a distant band can pull a mark far out, and the centre too.", "The shares of the highest filled and the lowest empty state are means over any states that are degenerate with them. Those within 0.3 eV can differ, since a flatter band nearby can outweigh that state.", "The d shell of Sc is wide enough to take in part of the neighbours' states, so its weight in the filled states can be too high.", "These states are calculated without spin–orbit coupling, which would split Ir 5d.", "The remaining notes are on the crystal's structure and ground state.", "In an intermetallic compound, boride, carbide or silicide of a transition metal, the gap in r²SCAN can be too wide as well as too narrow."], "caution": "Some of these results are doubtful; see the notes after them.", "structure": {"cell": {"a": 6.985}, "sites": [["Sc", "4a", 0, 0, 0], ["Ir", "4c", 0.25, 0.25, 0.25], ["Zn", "16e", 0.6245, 0.6245, 0.6245]], "relaxed_in": "r²SCAN", "starting_structure": "a calculated one from the Alexandria database"}, "values": {"filled_shells": {"Sc 3d": {"electrons_per_atom": 2.2, "centre_eV": -2.58, "lower_mark_eV": -6.8, "upper_mark_eV": -1.1}, "Ir 5d": {"electrons_per_atom": 8.4, "centre_eV": -2.68, "lower_mark_eV": -4.5, "upper_mark_eV": -1.5}, "Zn 3d": {"electrons_per_atom": 9.9, "centre_eV": -8.01, "lower_mark_eV": -8.8, "upper_mark_eV": -7.4}}, "shares_within_0.3_eV_of_the_valence_band_top_percent": {"Sc 3d": 28, "Ir 5d": 15, "Zn 3d": 2, "the rest": 55}, "shares_within_0.3_eV_of_the_conduction_band_bottom_percent": {"Sc 3d": 53, "Ir 5d": 10, "Zn 3d": 2, "the rest": 35}, "shares_of_the_highest_filled_state_percent": {"Sc 3d": 34, "Ir 5d": 11, "Zn 3d": 1, "the rest": 54}, "shares_of_the_lowest_empty_state_percent": {"Sc 3d": 50, "Zn 3d": 2, "Ir 5d": 1, "the rest": 47}}, "ground_state": {"method": "r²SCAN", "program": "our DFT code", "energy_above_hull_meV_per_atom": 0, "magnetic_order": "none"}, "notes_on_the_results": {"notes": ["The rest of the states lies in shells that aren't named, such as most elements' outer s, or in no orbital, as between the atoms. At the valence-band top and lowest empty state it is so large that the named shells are a poor description. Most metals' empty p shells aren't projected on, so their neighbours' counts and shares take in part of that weight."]}, "run_times": {"this_property": ["Our DFT code, r²SCAN single point with density of states (6 atoms, 6×6×6 k-mesh, 14×14×14 k-mesh for the density of states): 14 s on 4 vCPUs (AMD EPYC)."]}}